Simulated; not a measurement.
{"formula": "YHfCo2", "space_group": "P4/mmm", "property": "plasma frequency and Fermi velocity", "method": {"name": "r²SCAN", "program": "The DFT code and BoltzTraP2 26.3.1", "known_error": "In our tests on 28 metals, its plasma frequencies missed the measured ones by 13% in the median and were mostly too high, most of all in the magnets Fe and FeSn, at 1.7 and 2.6 times the measured."}, "notes": ["BoltzTraP2 interpolated the bands from 256 irreducible k-points. The sums over the Fermi surface are at 300 K, without spin–orbit coupling. The plasma frequency is Drude's, unscreened. All electrons are taken to have one mean free path λ, which isn't calculated. Correlations that make electrons heavier are left out.", "These are the figures of the magnetic order that is given, and can change much with that order.", "The remaining notes are on the crystal's structure and ground state.", "r²SCAN puts the magnetic metals Cr, Fe and Co too low in energy beside many of their compounds, so one that has been made can seem unstable, most of all where that element is among its competing phases.", "r²SCAN can give a metal moments that are too large, or that the real one lacks, and can choose the wrong order."], "caution": "The crystal's structure or ground state is in some doubt; see the notes after the results.", "structure": {"cell": {"a": 3.246, "c": 6.622}, "sites": [["Y", "1a", 0, 0, 0], ["Hf", "1b", 0, 0, 0.5], ["Co", "2h", 0.5, 0.5, 0.2799]], "relaxed_in": "r²SCAN", "starting_structure": "a calculated one from the Alexandria database"}, "values": {"plasma_frequency_eV": 4.6, "rms_fermi_velocity_1e5_m_per_s": 5.86, "resistivity_times_mean_free_path_1e-16_ohm_m2": 13.9, "lowest_plasma_frequency_eV": 4.59, "highest_plasma_frequency_eV": 4.64, "resistivity_times_mean_free_path_along_best_axis_1e-16_ohm_m2": 13.8, "resistivity_times_mean_free_path_along_worst_axis_1e-16_ohm_m2": 13.9, "spin_polarisation_of_current_percent": 45}, "ground_state": {"method": "r²SCAN", "program": "dft", "energy_above_hull_meV_per_atom": 11, "magnetic_order": "ferromagnetic", "kind_of_order_is_decided_in_this_method": false}, "notes_on_the_results": {"notes": ["The plasma frequency is 4.59 eV in the ab plane and 4.64 along c, with a root mean square of 4.60.", "The resistivity times λ is 13.9 × 10⁻¹⁶ Ω m² in the ab plane and 13.8 along c, with a harmonic mean of 13.9.", "The mean plasma frequency is 3.92 eV for the majority spin and 2.41 eV for the minority spin, which add in squares. In these sums the two spins have 0.30 and 0.11 states per eV and atom, with root-mean-square velocities of 5.82 and 5.96 × 10⁵ m/s. With one relaxation time, the current's spin polarisation is 45%, in favour of the majority spin.", "The remaining notes are on the crystal's structure and ground state.", "The magnetic order is undecided, since the lowest states are too close to rank with confidence."]}, "run_times": {"this_property": ["r²SCAN single point with band energies, 3 runs (4 atoms, 3,072 k-points, spin-polarised): from 13 s (bands at 108 k-points) to 18 s (bands at 256 k-points) on 16 vCPUs (AMD EPYC), summing to 46 s.", "BoltzTraP2, band interpolation and Boltzmann transport, 2 runs (4 atoms, 7 bands): 14 s (108 irreducible k-points) and 15 s (256 irreducible k-points) on 4 vCPUs (AMD EPYC).", "Together these used 14 vCPU-minutes."]}}